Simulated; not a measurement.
{"formula": "CrCo2Zn", "space_group": "P4/mmm", "property": "orbital make-up of the electronic states", "method": {"name": "r²SCAN, with Löwdin's projections of the states", "program": "our DFT code", "known_error": "In our tests on 61 crystals, our DFT code and VASP agreed within 0.05 eV on a centre and 1 point on a share nine times in ten, but another choice of orbitals often changes a share by 10 to 60% of itself, and typically moves a centre by 0.1 eV, or by 0.3 for an early metal's d and 0.7 for a metal's p."}, "notes": ["Our DFT code projects the states on free atoms' orbitals, made orthogonal by Löwdin's method, and our own script averages over energy, so counts and shares are approximate.", "A shell's centre is the mean energy of the middle 80% of its filled states, over all its element's atoms, and its marks are the means around their 10% and 90% points. Its count includes its share of the bonds, so a formally empty shell has one too.", "In our tests against measurement (in arXiv:1505.05245 and arXiv:2007.11150), r²SCAN put the d states of Zn and Cd 1.6 to 3.2 eV too high.", "Energies are from the Fermi level, and states are counted down to −12 eV, or −17 for Cr 3d and Zn 3d. A shell may have gaps between its marks, so its centre is a mean and needn't be a level. Weight in a distant band can pull a mark far out, and the centre too.", "Densities of states are of both spins, and are converged to about 5%, except beside narrow peaks and in dips. Those at the Fermi level are averaged over about 0.1 eV, so beside a steep edge they take in its tail.", "The rest of the states lies in shells that aren't named, such as most elements' outer s, or in no orbital, as between the atoms. Most metals' empty p shells aren't projected on, so their neighbours' counts and shares take in part of that weight.", "The remaining notes are on the crystal's structure and ground state.", "r²SCAN puts the magnetic metals Cr, Fe and Co too low in energy beside many of their compounds, so one that has been made can seem unstable, most of all where that element is among its competing phases.", "r²SCAN can give a metal moments that are too large, or that the real one lacks, and can choose the wrong order."], "caution": "The crystal's structure or ground state is in some doubt; see the notes after the results.", "structure": {"cell": {"a": 2.755, "c": 6.186}, "sites": [["Cr", "1a", 0, 0, 0], ["Co", "2h", 0.5, 0.5, 0.2397], ["Zn", "1b", 0, 0, 0.5]], "relaxed_in": "r²SCAN", "starting_structure": "a calculated one from the Alexandria database"}, "values": {"filled_shells": {"Cr 3d": {"electrons_per_atom": 5.2, "centre_eV": -2.33, "lower_mark_eV": -4.3, "upper_mark_eV": -0.5}, "Co 3d": {"electrons_per_atom": 7.8, "centre_eV": -2.39, "lower_mark_eV": -4.1, "upper_mark_eV": -0.8}, "Zn 3d": {"electrons_per_atom": 10.0, "centre_eV": -7.29, "lower_mark_eV": -7.7, "upper_mark_eV": -6.6}}, "states_at_the_fermi_level_per_eV_per_atom": 0.55, "mean_states_per_eV_per_atom_in_ranges_from_the_fermi_level": {"−1.5 to 0 eV": 1.1, "−0.3 to 0 eV": 0.61, "0 to 0.3 eV": 0.58, "0 to 1.5 eV": 0.83}, "shares_at_the_fermi_level_percent": {"Co 3d": 44, "Cr 3d": 40, "Zn 3d": 1, "the rest": 15}, "states_at_the_fermi_level_per_eV_per_atom_of_its_element": {"Cr 3d": 0.87, "Co 3d": 0.48, "Zn 3d": 0.015}}, "ground_state": {"method": "r²SCAN", "program": "our DFT code", "energy_above_hull_meV_per_atom": 163, "magnetic_order": "antiferromagnetic"}, "notes_on_the_results": {"notes": ["Within 1.5 eV of the Fermi level the density of states, per eV and atom and averaged over about 0.1 eV, is highest (1.64) at the lower end of that range. Within 1.5 eV of the Fermi level it is lowest (0.55) at the Fermi level.", "The remaining notes are on the crystal's structure and ground state.", "In its magnetic order, a distortion strains the crystal by up to 0.9%, which is averaged out in the structure that is given."]}, "run_times": {"this_property": ["Our DFT code, r²SCAN single point with density of states (8 atoms, 486 k-points, 3,179-point k-mesh for the density of states, spin-polarised): 34 s on 16 vCPUs (AMD EPYC)."]}}